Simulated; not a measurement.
{"formula": "Ba2Pd4AgSb3", "space_group": "P-4m2", "property": "surface energy and work function", "of": {"face": "(1 1 2)", "termination": "PdSb, with Ba2Pd2AgSb at 0.71 Å beneath it as cut"}, "method": {"name": "r²SCAN on a slab", "program": "dft", "known_error": "In our r²SCAN tests, work functions were 0.2 eV too low on average and up to 0.7 (37 faces of 16 crystals), and five elements' mean surface energies within 21% of measurement; compounds' are untested."}, "notes": ["The surface stress is rough: in our test on one face of a metal, it went from 0.8 to 1.9 N/m with the mesh and the thickness.", "The cut breaks 9.5 Ba–Pd (3.58 to 3.60 Å), 7.1 Ba–Sb (3.56 to 3.62 Å), 7.1 Pd–Sb (2.71 to 2.72 Å), 2.4 Ag–Sb (3.35 Å), 2.4 Ba–Ag (3.56 Å) and 2.4 Pd–Ag (2.72 Å) bonds per nm², for the two new faces together.", "The slab is bare and stoichiometric. A learned potential (PET-OMat) chose its cut and starting positions, from which r²SCAN relaxed it. A reconstruction may have been missed, and no other thickness was tried.", "The values leave out spin–orbit coupling."], "structure": {"cell": {"a": 4.735, "c": 10.688}, "sites": [["Ba", "2g", 0, 0.5, 0.2516], ["Pd", "1a", 0, 0, 0], ["Pd", "1b", 0.5, 0.5, 0], ["Pd", "2g", 0, 0.5, 0.6256], ["Ag", "1c", 0.5, 0.5, 0.5], ["Sb", "1d", 0, 0, 0.5], ["Sb", "2g", 0, 0.5, 0.8763]], "relaxed_in": "r²SCAN", "starting_structure": "a calculated one from the Alexandria database", "slab": {"atoms": 40, "thickness_A": 11.3, "surface_cell": {"a": 6.7, "b": 12.61, "gamma": 90.0}}}, "values": {"surface_energy_J_per_m2": 0.7, "work_function_eV": 3.63, "tensile_surface_stress_averaged_over_directions_N_per_m": 0.1, "outer_atoms_move_out_from_slab_middle_A": {"Pd": -0.46, "Sb": -0.05}}, "ground_state": {"method": "r²SCAN", "program": "dft", "energy_above_hull_meV_per_atom": 0, "magnetic_order": "none"}, "run_times": {"this_property": ["The learned potential PET-OMat, first guess at the structure, which DFT may not use (10 atoms): 7 s on 4 vCPUs (AMD EPYC).", "The learned potential PET-OMat, screening and relaxations of candidate slabs, 3 runs (at most 112 atoms): from 27 s (1 face) to 3.6 min (13 faces) on 16 vCPUs, summing to 4.8 min.", "r²SCAN relaxation in a fixed cell, 4 runs (cell with vacuum): from 38 s (10 atoms, 64 k-points, 4 steps) to 3.8 min (40 atoms, 18 k-points, 7 steps) on 16 vCPUs (Intel Xeon), summing to 7.6 min.", "r²SCAN single point, 7 runs: from 25 s (10 atoms, 1,008 k-points) to 3.2 min (30 atoms, 72 k-points, cell with vacuum) on 16 vCPUs, summing to 10 min.", "r²SCAN single point (10 atoms, 144 k-points, cell with vacuum): 2.0 min on 4 vCPUs (Intel Xeon).", "Together these used 6.2 vCPU-hours.", "These runs were for 4 cuts of its faces together."]}}